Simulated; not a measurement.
{"formula": "CrV2O6", "space_group": "P-1", "property": "band gap", "method": {"name": "HSE06, without phonons or spin–orbit coupling", "program": "dft", "known_error": "In our tests on 44 magnetic insulators of 3d metals, HSE06 missed the measured gap, mostly an edge of absorption, by 0.7 eV on average, and was usually too wide."}, "notes": ["Whether the gap is direct is judged in the zone of the magnetic cell, which is twice as large as the crystal's primitive cell and folds its bands.", "HSE06 can hold up moments and open a false gap in a compound that is really a metal, as many with one d electron or a mixed valence are.", "The remaining notes are on the crystal's structure and ground state.", "r²SCAN+U can choose the wrong magnetic order, or give one to a crystal that really has none."], "caution": "The crystal's structure or ground state is in some doubt; see the notes after the results.", "values": {"band_gap_eV": 2.49, "gap_type": "indirect", "least_direct_gap_eV": 2.52, "sizes_of_the_largest_moments_within_atomic_spheres_μB": {"Cr": 2.4, "V": 0.74}}, "structure": {"cell": {"a": 5.427, "b": 6.635, "c": 6.921, "alpha": 83.67, "beta": 77.8, "gamma": 71.57}, "sites": [["Cr", "2i", 0.2466, 0.0814, 0.4172], ["V", "2i", 0.2508, 0.611, 0.2872], ["V", "2i", 0.3056, 0.1666, 0.8946], ["O", "2i", 0.0385, 0.6755, 0.1251], ["O", "2i", 0.1415, 0.8076, 0.4648], ["O", "2i", 0.2661, 0.3682, 0.3917], ["O", "2i", 0.2752, 0.0412, 0.1284], ["O", "2i", 0.3663, 0.0349, 0.6695], ["O", "2i", 0.4377, 0.3933, 0.8376]], "relaxed_in": "r²SCAN+U (U = 1 eV on Cr and 1 eV on V)", "starting_structure": "a calculated one from the Alexandria database"}, "ground_state": {"method": "r²SCAN+U", "program": "dft", "energy_above_hull_meV_per_atom": 58, "band_gap_eV": 1.05, "magnetic_order": "antiferromagnetic"}, "notes_on_the_results": {"notes": ["The remaining notes are on the crystal's structure and ground state.", "Another structure of this formula, one built by analogy with a form of CrTa₂O₆, in space group Pc, lies 28 meV per atom below the crystal."]}, "run_times": {"this_property": ["HSE06 single point with band energies (36 atoms, 18 k-points, bands at 8 k-points, spin-polarised): 84 s on 16 vCPUs (AMD EPYC)."]}}